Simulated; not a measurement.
{"series": "Ions by the loss of X from SiFIX, in the gas", "what_changes": "the ligand X", "about": "These values are gathered from the members' own records, and the series may have further members that aren't given here. A pair of members is compared in the methods that have both. The methods disagree on it if two put it in opposite orders, each by more than any stated margin, and it's otherwise too close to tell if one is within that margin. Signs are counted likewise. A percentage is null where the mean size is within the margin. Agreement between methods doesn't show that they're right.", "quantities": [{"quantity": "the threshold at 0 K of dissociative attachment, with the electron on what is lost, in eV", "methods_and_checks": ["A threshold is the least energy that an electron has to bring for the parts at rest, with no barrier or resonance calculated, and a negative one means that the step gives out energy. Single points in PySCF, in a triple-zeta basis with diffuse functions (quadruple zeta for CCSD(T)), on ωB97X-D3(BJ) structures, with a shared spin–orbit shift and, unless the value is vertical, zero-point energy. A member may never have been made. Each ion has the lowest form that any start reached. Other isomers weren't searched for, and may lie lower. Thresholds of attachment aren't checked against measurements."], "members": [{"member": "e⁻ + SiHFI → SiFI + H⁻ (X = H)", "ωB97M-V": 1.04, "PBE0-D3(BJ)": 1.43, "r²SCAN-D4": 1.48, "B2GP-PLYP-D3(BJ)": 1.43, "CCSD(T)": 1.22}, {"member": "e⁻ + SiFClI → SiFI + Cl⁻ (X = Cl)", "ωB97M-V": -0.86, "PBE0-D3(BJ)": -0.52, "r²SCAN-D4": -0.43, "B2GP-PLYP-D3(BJ)": -0.66, "CCSD(T)": -0.73}, {"member": "e⁻ + SiFBrI → SiFI + Br⁻ (X = Br)", "ωB97M-V": -1.27, "PBE0-D3(BJ)": -0.92, "r²SCAN-D4": -0.85, "B2GP-PLYP-D3(BJ)": -1.06, "CCSD(T)": -1.18}], "agreement": {"margin": 0.05, "all methods": {"on_each_member's_sign": {"agree": 3, "disagree": 0}, "on_each_pair's_order": {"agree": 3, "disagree": 0}}, "PBE0-D3(BJ) against ωB97M-V": {"on_each_member's_sign": {"agree": 3, "disagree": 0}, "on_each_pair's_order": {"agree": 3, "disagree": 0}, "mean_difference": 0.36, "mean_absolute_difference_as_percent_of_the_mean_size": 34.1, "mean_absolute_difference_in_changes_between_members_as_percent_of_their_mean_size": 2.2}, "r²SCAN-D4 against ωB97M-V": {"on_each_member's_sign": {"agree": 3, "disagree": 0}, "on_each_pair's_order": {"agree": 3, "disagree": 0}, "mean_difference": 0.43, "mean_absolute_difference_as_percent_of_the_mean_size": 40.7, "mean_absolute_difference_in_changes_between_members_as_percent_of_their_mean_size": 0.9}, "B2GP-PLYP-D3(BJ) against ωB97M-V": {"on_each_member's_sign": {"agree": 3, "disagree": 0}, "on_each_pair's_order": {"agree": 3, "disagree": 0}, "mean_difference": 0.267, "mean_absolute_difference_as_percent_of_the_mean_size": 25.2, "mean_absolute_difference_in_changes_between_members_as_percent_of_their_mean_size": 8.2}, "CCSD(T) against ωB97M-V": {"on_each_member's_sign": {"agree": 3, "disagree": 0}, "on_each_pair's_order": {"agree": 3, "disagree": 0}, "mean_difference": 0.133, "mean_absolute_difference_as_percent_of_the_mean_size": 12.6, "mean_absolute_difference_in_changes_between_members_as_percent_of_their_mean_size": 3.9}}}, {"quantity": "the threshold at 0 K of dissociative ionisation, in eV", "methods_and_checks": ["A threshold is the least energy that an electron has to bring for the parts at rest, with no barrier or resonance calculated, and a negative one means that the step gives out energy. Single points in PySCF, in a triple-zeta basis with diffuse functions (quadruple zeta for CCSD(T)), on ωB97X-D3(BJ) structures, with a shared spin–orbit shift and, unless the value is vertical, zero-point energy. A member may never have been made. Each ion has the lowest form that any start reached. Other isomers weren't searched for, and may lie lower. The check that follows covers only the members that are marked as within it. On 16 measured thresholds of dissociative ionisation (of halomethanes, three hydrides and three carbonyls), ωB97M-V is off by a mean of 0.25 eV (2.1%), which passes the limit of 3% that was set beforehand, as do its trends."], "members": [{"member": "e⁻ + SiHFI → SiFI⁺ + H + 2 e⁻ (X = H)", "ωB97M-V": 11.27, "PBE0-D3(BJ)": 11.33, "r²SCAN-D4": 11.36, "B2GP-PLYP-D3(BJ)": 11.27, "CCSD(T)": 11.37}, {"member": "e⁻ + SiFClI → SiFI⁺ + Cl + 2 e⁻ (X = Cl)", "ωB97M-V": 12.2, "PBE0-D3(BJ)": 12.32, "r²SCAN-D4": 12.35, "B2GP-PLYP-D3(BJ)": 12.18, "CCSD(T)": 12.22}, {"member": "e⁻ + SiFBrI → SiFI⁺ + Br + 2 e⁻ (X = Br)", "ωB97M-V": 11.43, "PBE0-D3(BJ)": 11.66, "r²SCAN-D4": 11.69, "B2GP-PLYP-D3(BJ)": 11.51, "CCSD(T)": 11.51}], "agreement": {"margin": 0.05, "all methods": {"on_each_member's_sign": {"agree": 3, "disagree": 0}, "on_each_pair's_order": {"agree": 3, "disagree": 0}}, "PBE0-D3(BJ) against ωB97M-V": {"on_each_member's_sign": {"agree": 3, "disagree": 0}, "on_each_pair's_order": {"agree": 3, "disagree": 0}, "mean_difference": 0.137, "mean_absolute_difference_as_percent_of_the_mean_size": 1.2, "mean_absolute_difference_in_changes_between_members_as_percent_of_their_mean_size": 18.3}, "r²SCAN-D4 against ωB97M-V": {"on_each_member's_sign": {"agree": 3, "disagree": 0}, "on_each_pair's_order": {"agree": 3, "disagree": 0}, "mean_difference": 0.167, "mean_absolute_difference_as_percent_of_the_mean_size": 1.4, "mean_absolute_difference_in_changes_between_members_as_percent_of_their_mean_size": 18.3}, "B2GP-PLYP-D3(BJ) against ωB97M-V": {"on_each_member's_sign": {"agree": 3, "disagree": 0}, "on_each_pair's_order": {"agree": 3, "disagree": 0}, "mean_difference": 0.02, "mean_absolute_difference_as_percent_of_the_mean_size": 0.3, "mean_absolute_difference_in_changes_between_members_as_percent_of_their_mean_size": 10.8}, "CCSD(T) against ωB97M-V": {"on_each_member's_sign": {"agree": 3, "disagree": 0}, "on_each_pair's_order": {"agree": 3, "disagree": 0}, "mean_difference": 0.0667, "mean_absolute_difference_as_percent_of_the_mean_size": 0.6, "mean_absolute_difference_in_changes_between_members_as_percent_of_their_mean_size": 8.6}}}, {"quantity": "the threshold at 0 K of dissociative attachment, with the electron on what remains, in eV", "methods_and_checks": ["A threshold is the least energy that an electron has to bring for the parts at rest, with no barrier or resonance calculated, and a negative one means that the step gives out energy. Single points in PySCF, in a triple-zeta basis with diffuse functions (quadruple zeta for CCSD(T)), on ωB97X-D3(BJ) structures, with a shared spin–orbit shift and, unless the value is vertical, zero-point energy. A member may never have been made. Each ion has the lowest form that any start reached. Other isomers weren't searched for, and may lie lower. Thresholds of attachment aren't checked against measurements."], "members": [{"member": "e⁻ + SiHFI → SiFI⁻ + H (X = H)", "ωB97M-V": 0.72, "PBE0-D3(BJ)": 0.73, "r²SCAN-D4": 0.83, "B2GP-PLYP-D3(BJ)": 0.8, "CCSD(T)": 0.79}, {"member": "e⁻ + SiFClI → SiFI⁻ + Cl (X = Cl)", "ωB97M-V": 1.65, "PBE0-D3(BJ)": 1.72, "r²SCAN-D4": 1.82, "B2GP-PLYP-D3(BJ)": 1.71, "CCSD(T)": 1.64}, {"member": "e⁻ + SiFBrI → SiFI⁻ + Br (X = Br)", "ωB97M-V": 0.88, "PBE0-D3(BJ)": 1.06, "r²SCAN-D4": 1.16, "B2GP-PLYP-D3(BJ)": 1.04, "CCSD(T)": 0.93}], "agreement": {"margin": 0.05, "all methods": {"on_each_member's_sign": {"agree": 3, "disagree": 0}, "on_each_pair's_order": {"agree": 3, "disagree": 0}}, "PBE0-D3(BJ) against ωB97M-V": {"on_each_member's_sign": {"agree": 3, "disagree": 0}, "on_each_pair's_order": {"agree": 3, "disagree": 0}, "mean_difference": 0.0867, "mean_absolute_difference_as_percent_of_the_mean_size": 8.0, "mean_absolute_difference_in_changes_between_members_as_percent_of_their_mean_size": 18.3}, "r²SCAN-D4 against ωB97M-V": {"on_each_member's_sign": {"agree": 3, "disagree": 0}, "on_each_pair's_order": {"agree": 3, "disagree": 0}, "mean_difference": 0.187, "mean_absolute_difference_as_percent_of_the_mean_size": 17.2, "mean_absolute_difference_in_changes_between_members_as_percent_of_their_mean_size": 18.3}, "B2GP-PLYP-D3(BJ) against ωB97M-V": {"on_each_member's_sign": {"agree": 3, "disagree": 0}, "on_each_pair's_order": {"agree": 3, "disagree": 0}, "mean_difference": 0.1, "mean_absolute_difference_as_percent_of_the_mean_size": 9.2, "mean_absolute_difference_in_changes_between_members_as_percent_of_their_mean_size": 10.8}, "CCSD(T) against ωB97M-V": {"on_each_member's_sign": {"agree": 3, "disagree": 0}, "on_each_pair's_order": {"agree": 3, "disagree": 0}, "mean_difference": 0.0367, "mean_absolute_difference_as_percent_of_the_mean_size": 4.0, "mean_absolute_difference_in_changes_between_members_as_percent_of_their_mean_size": 8.6}}}]}